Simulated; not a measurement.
{"formula": "ScZrPt2", "space_group": "Amm2", "property": "electric field gradients and quadrupole couplings", "method": {"name": "r²SCAN", "program": "dft", "known_error": "These runs use's own PAW data, which differ from the ground state's."}, "notes": ["The gradients are for atoms at rest. Vzz is the tensor's principal value of largest size. A coupling is the size of eQVzz/h, for the isotope's tabulated quadrupole moment Q (Stone, IAEA, INDC(NDS)-0833, 2021). A site's number counts its element's sites in the structure's order.", "Spin–orbit coupling is left out, which can move the gradients at and beside Pt. In our tests it moved some heavy elements' by next to nothing, and Bi's in Bi₂Se₃ by over half."], "caution": "Some of these results are doubtful; see the notes after them.", "values": {"sites": {"Sc": {"Vzz_1e21_V_per_m2": 1.09, "asymmetry": 0.56, "isotope": "45Sc", "quadrupole_coupling_size_MHz": 5.81, "highest_NQR_line_MHz": 1.2}, "Zr": {"Vzz_1e21_V_per_m2": -0.48, "asymmetry": 0.26, "isotope": "91Zr", "quadrupole_coupling_size_MHz": 2.03, "highest_NQR_line_MHz": 0.6}, "Pt1": {"Vzz_1e21_V_per_m2": 22.0, "asymmetry": 0.59, "Vzz_axis": "along b"}, "Pt2": {"Vzz_1e21_V_per_m2": 18.9, "asymmetry": 0.03, "Vzz_axis": "along b"}}}, "structure": {"cell": {"a": 4.33, "b": 3.419, "c": 10.18}, "sites": [["Sc", "2a", 0, 0, 0], ["Zr", "2b", 0.5, 0, 0.2828], ["Pt", "2a", 0, 0, 0.7327], ["Pt", "2b", 0.5, 0, 0.5501]], "relaxed_in": "r²SCAN", "starting_structure": "a calculated one from the Alexandria database"}, "ground_state": {"method": "r²SCAN", "program": "dft", "energy_above_hull_meV_per_atom": 21, "magnetic_order": "none"}, "notes_on_the_results": {"notes": ["By Löwdin's projections in the DFT code, Pt1's d orbitals hold 8.97 electrons, and dxy + dx²−y² − (dxz + dyz)/2 − dz² is −0.04, with z along the axis of Vzz; Pt2's d orbitals hold 9.00 electrons, and dxy + dx²−y² − (dxz + dyz)/2 − dz² is −0.08, with z along the axis of Vzz. These counts move charge from anions to cations, so they compare only between sites with like neighbours, and to about 0.03 electron. A positive imbalance makes Vzz more positive, but uneven p orbitals, which aren't counted, often outweigh it.", "The gradient at Pt1 and Pt2 is what is left of large parts that cancel.", "At Sc and Zr, a coarser mesh of k-points may change the gradient by up to a quarter, or by 0.04 × 10²¹ V/m² where it is small.", "We haven't compared a gradient at Pt1 and Pt2 with measurement, so the known error doesn't cover it."]}, "run_times": {"this_property": ["r²SCAN single point with electric field gradients (4 atoms, 13,068 k-points): 37 s on 16 vCPUs (Intel Xeon).", "r²SCAN single point with electric field gradients on a coarser k-mesh as a check (4 atoms, 4,992 k-points): 1.8 min on 4 vCPUs (Intel Xeon).", "r²SCAN single point (4 atoms, 3,000 k-points): 57 s on 4 vCPUs (AMD EPYC).", "Together these used 21 vCPU-minutes."]}}